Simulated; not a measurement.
{"material": "amorphous Ge₂₄Te₄₄S₃₂", "nominal_atomic_percent": {"Ge": 24.0, "S": 32.0, "Te": 44.0}, "how_its_cells_were_made": "A learned potential (a NEP) cooled 6 melts of about 100 atoms (starting temperature 1200 K) at 0.7 K/ps, under 0.3 GPa, and another, PET-MAD, annealed them. VASP, in r²SCAN+rVV10 without spin, then relaxed each glass's atoms and volume at 0 K. The melts were cooled under a load, which was chosen to bring six trial glasses near their measured densities. So fast a quench leaves more disorder than a real glass has, and the composition may really crystallise or unmix.", "caution": "Some of these results are doubtful; see the notes after them.", "cell": "Number 3 of 6. One cell's values scatter about the glass's.", "atoms_in_the_cell": {"Ge": 24, "S": 32, "Te": 44}, "structure": {"method": "A learned potential's quench, last relaxed in r²SCAN+rVV10 by our DFT code.", "cubic_cell_side_angstrom": 14.743, "positions_angstrom": {"Ge": [[13.59, 2.57, 13.07], [1.24, 0.15, 14.66], [8.55, 8.64, 3.39], [12.55, 6.98, 8.87], [0.28, 8.83, 7.28], [12.92, 6.55, 5.43], [5.7, 5.57, 5.41], [9.58, 5.71, 10.35], [7.0, 7.62, 11.93], [4.41, 4.18, 2.12], [9.13, 1.21, 8.18], [6.3, 3.3, 7.89], [2.07, 0.36, 11.17], [12.59, 14.59, 8.09], [10.73, 6.74, 2.82], [10.28, 1.16, 5.43], [6.99, 11.37, 4.33], [3.51, 2.92, 5.27], [12.62, 0.66, 1.2], [6.56, 6.54, 8.58], [5.57, 14.66, 12.15], [11.99, 3.5, 3.27], [12.69, 4.09, 10.72], [0.95, 1.23, 6.97]], "S": [[9.23, 6.7, 4.46], [13.59, 2.06, 10.88], [7.65, 2.4, 9.39], [11.35, 4.92, 1.67], [13.62, 2.14, 2.57], [10.1, 2.29, 3.51], [11.22, 7.22, 10.66], [13.75, 10.43, 6.27], [3.55, 5.07, 5.83], [11.43, 7.21, 6.96], [9.64, 8.1, 1.45], [13.21, 4.77, 12.79], [8.06, 5.63, 11.95], [4.85, 2.46, 3.58], [1.37, 2.36, 5.04], [3.97, 1.43, 12.0], [12.62, 7.71, 3.57], [5.23, 4.8, 9.09], [0.27, 6.87, 6.15], [13.68, 5.06, 8.99], [8.71, 6.07, 8.33], [10.51, 3.69, 10.46], [5.94, 8.1, 9.99], [0.88, 2.26, 13.86], [11.81, 1.66, 14.09], [12.87, 4.3, 5.16], [14.14, 13.87, 0.66], [7.16, 3.96, 5.97], [13.63, 1.81, 7.54], [13.96, 8.67, 9.24], [10.45, 2.66, 7.07], [6.1, 7.43, 6.57]], "Te": [[5.2, 7.71, 13.77], [0.63, 13.49, 3.94], [11.67, 10.73, 11.48], [5.78, 13.82, 9.65], [6.61, 13.43, 2.7], [8.06, 3.62, 0.59], [8.73, 9.42, 12.55], [9.53, 10.76, 4.58], [13.01, 13.18, 11.7], [1.59, 7.12, 11.48], [11.1, 10.73, 8.82], [1.87, 7.45, 2.86], [6.15, 5.91, 2.9], [11.01, 11.95, 0.13], [2.87, 0.98, 1.65], [1.98, 13.03, 13.02], [8.35, 0.89, 0.33], [8.31, 10.74, 8.54], [10.95, 13.7, 2.28], [5.97, 9.19, 3.32], [3.11, 13.12, 9.51], [2.43, 9.57, 10.61], [4.91, 12.7, 13.81], [14.41, 10.82, 4.0], [2.46, 2.36, 8.76], [3.51, 10.79, 4.84], [8.04, 0.75, 12.37], [3.4, 13.23, 3.01], [11.91, 13.84, 5.69], [12.6, 9.75, 0.62], [14.32, 12.99, 9.29], [10.6, 14.63, 9.86], [2.78, 9.24, 7.9], [2.32, 9.32, 0.87], [1.89, 4.88, 1.94], [5.54, 11.73, 6.46], [3.69, 5.72, 12.71], [5.43, 3.44, 14.58], [7.42, 11.39, 11.05], [4.56, 1.39, 7.2], [7.96, 0.09, 6.08], [1.73, 13.48, 6.62], [7.47, 12.09, 0.44], [0.15, 9.16, 13.93]]}}, "density": {"method": "The volume that VASP's r²SCAN+rVV10 gave after the learned potential's quench.", "known_error": "It was about 4% under the measured density in 32 chalcogenide glasses and films.", "g_per_cm3": 4.34}, "thermal_conductivity": {"method": "Calculated by the harmonic theory of Allen and Feldman, in r²SCAN+rVV10 without spin, by our plane-wave PAW DFT code. That relaxed the cell's atoms again at its volume, to 0.003 eV/Å, and found its force constants by perturbation theory, at 300 eV and Γ. They were interpolated to 4×4×4 wavevectors, with the long-ranged forces of the Born charges. A mode's diffusivity sums its couplings to the others by the heat flux, and we gave that sum's delta function a Gaussian's standard deviation of 0.43 meV, which is four spacings of the lower half of the modes. The modes have Bose–Einstein statistics, and the structure is frozen at every temperature. Anharmonicity, the long free paths of sound waves, any electrons' heat and a film's interfaces are left out.", "known_error": "It usually reads low, and it failed its check on changes. For about 35 chalcogenide glasses and films at room temperature, it gave a median of about 0.75 of the measured value, and 0.6 to 1.15 for eight in ten. Most bulk selenides read about 0.7, as did Ge₂Sb₂Te₅, the best-measured film, while one laboratory's films and two Te-rich glasses mostly read high. It followed the changes among bulk Ge–Ga–Se glasses, but among like tellurides it did worse than assuming none. Other temperatures are unchecked, and many such glasses soften or crystallise below 600 K.", "at_300_k_w_per_m_k": 0.132, "along_x_y_and_z_at_300_k_w_per_m_k": [0.141, 0.113, 0.142], "by_temperature_w_per_m_k": {"100 K": 0.119, "150 K": 0.126, "200 K": 0.129, "250 K": 0.131, "300 K": 0.132, "400 K": 0.133, "500 K": 0.134, "600 K": 0.134}}, "dielectric_response": {"method": "Perturbation theory in r²SCAN+rVV10 by our DFT code, on one shifted k-point, with the ions' part from the harmonic modes at Γ. One soft mode can dominate that part in a cell.", "known_error": "These weren't checked against measurements, and defect levels in a quenched cell's gap can inflate them. In 99 chalcogenide cells the electronic constant was a median 6% above that of a method in VASP, and the static one 9%. In this cell, the program warned that the k-points may be too few for this response.", "electronic_dielectric_constant": 9.59, "static_dielectric_constant": 15.0, "mean_born_charges_e": {"Ge": 2.61, "S": -1.66, "Te": -0.22}}, "notes_on_the_results": {"caution": ["Some or all of this glass's cells have partly unmixed, into domains about as wide as a cell. So the values can depend on the cell's size, and needn't be a uniform glass's. "]}, "run_times": ["r²SCAN+rVV10 relaxation, perturbation theory with a field and Allen–Feldman sums in our DFT code (100 atoms): 858 s on 16 vCPUs (AMD EPYC)."]}